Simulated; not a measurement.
{"formula": "PtGaO4", "space_group": "I4_1md", "property": "orbital make-up of the electronic states", "method": {"name": "r²SCAN, with Löwdin's projections of the states", "program": "our DFT code", "known_error": "In our tests on 61 crystals, our DFT code and VASP agreed within 0.05 eV on a centre and 1 point on a share nine times in ten, but another choice of orbitals often changes a share by 10 to 60% of itself, and typically moves a centre by 0.1 eV, or by 0.3 for an early metal's d and 0.7 for a metal's p."}, "notes": ["Our DFT code projects the states on free atoms' orbitals, made orthogonal by Löwdin's method, and our own script averages over energy, so counts and shares are approximate.", "A shell's centre is the mean energy of the middle 80% of its filled states, over all its element's atoms, and its marks are the means around their 10% and 90% points. Its count includes its share of the bonds, so a formally empty shell has one too.", "What a shell has below the lowest energy that is counted, as in the 2s bands of N, O and F, is left out, so its count can be short.", "Energies are from the Fermi level, and states are counted down to −12 eV, or −17 for Ga 4s. A shell may have gaps between its marks, so its centre is a mean and needn't be a level. Weight in a distant band can pull a mark far out, and the centre too.", "Densities of states are of both spins, and are converged to about 5%, except beside narrow peaks and in dips. Those at the Fermi level are averaged over about 0.1 eV, so beside a steep edge they take in its tail.", "The rest of the states lies in shells that aren't named, such as most elements' outer s, or in no orbital, as between the atoms. Most metals' empty p shells aren't projected on, so their neighbours' counts and shares take in part of that weight.", "These states are calculated without spin–orbit coupling, which would split Pt 5d.", "The remaining notes are on the crystal's structure and ground state.", "Without a U, r²SCAN can turn an insulating oxide or halide with moments into a metal.", "r²SCAN can give a metal moments that are too large, or that the real one lacks, and can choose the wrong order."], "structure": {"cell": {"a": 6.37, "c": 6.157}, "sites": [["Pt", "4a", 0, 0, 0], ["Ga", "4a", 0, 0, 0.4854], ["O", "8b", 0, 0.3043, 0.4951], ["O", "8b", 0, 0.3068, 0.9935]], "relaxed_in": "r²SCAN", "starting_structure": "a calculated one from the Alexandria database"}, "values": {"filled_shells": {"Pt 5d": {"electrons_per_atom": 7.3, "centre_eV": -4.52, "lower_mark_eV": -7.6, "upper_mark_eV": -0.9}, "Ga 4s": {"electrons_per_atom": 0.5, "centre_eV": -6.37, "lower_mark_eV": -8.3, "upper_mark_eV": -2.7}, "Ga 4p": {"electrons_per_atom": 0.7, "centre_eV": -4.52, "lower_mark_eV": -7.4, "upper_mark_eV": -1.7}, "O 2p": {"electrons_per_atom": 4.8, "centre_eV": -3.5, "lower_mark_eV": -7.2, "upper_mark_eV": -0.8}}, "states_at_the_fermi_level_per_eV_per_atom": 0.14, "mean_states_per_eV_per_atom_in_ranges_from_the_fermi_level": {"−1.5 to 0 eV": 0.61, "−0.3 to 0 eV": 0.46, "0 to 0.3 eV": 0.14, "0 to 1.5 eV": 0.11}, "shares_at_the_fermi_level_percent": {"O 2p": 71, "Pt 5d": 27, "the rest": 2}, "states_at_the_fermi_level_per_eV_per_atom_of_its_element": {"Pt 5d": 0.23, "Ga 4s": 0.0, "Ga 4p": 0.003, "O 2p": 0.15}}, "ground_state": {"method": "r²SCAN", "program": "our DFT code", "energy_above_hull_meV_per_atom": 34, "magnetic_order": "ferromagnetic"}, "notes_on_the_results": {"notes": ["Within 1.5 eV of the Fermi level the density of states, per eV and atom and averaged over about 0.1 eV, is highest (0.87) at −1.45 eV. Within 1.5 eV of the Fermi level it is lowest (0.000) at +1.30 eV.", "The remaining notes are on the crystal's structure and ground state.", "Spin–orbit coupling takes the ground state's density of states at the Fermi level from 0.14 to 0.20 per eV per atom."]}, "run_times": {"this_property": ["Our DFT code, r²SCAN single point with density of states (12 atoms, 8×8×8 k-mesh, 15×15×15 k-mesh for the density of states, spin-polarised): 46 s on 16 vCPUs (AMD EPYC)."]}}